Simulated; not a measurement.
{"formula": "Rh6IrPd", "space_group": "C2/m", "property": "optical response and colour of a metal", "method": {"name": "r²SCAN", "program": "dft", "known_error": "In our tests on 21 metals, its reflectance near 633 nm missed the measured one by 4 percentage points in the median, but by 19 to 28 in copper, TiN and AuAl₂, and in an earlier test by 38 in VN."}, "notes": ["The spectrum is that of independent particles, without local fields or spin–orbit coupling. The free electrons' damping isn't calculated, but taken as 0.1 eV. The transitions between bands are smeared by 0.1 eV, and their lifetimes, which would smooth peaks and dips, are left out.", "A reflectance is a flat surface's at normal incidence, and the colour is that of its mirror reflection in daylight. They and ε are means over polarisations. The film is free-standing and has that mean ε, and the sunlight is AM1.5G. The sphere is far smaller than the wavelength, and a value for a range is a mean over photon energy. The dip is the lowest clear local minimum from 390 to 750 nm, and its place is only rough.", "The lowest plasmon is taken as the first energy at which ε₁ rises through zero with an ε₂ under 2, or under 5 if that zero is sharp. The strongest peak of energy loss can lie far higher. Over 8 eV ε₁ often grazes zero, so the plasmon can be many eV wide, and another zero could have counted. Its energy hasn't been tested against measurement."], "values": {"unscreened_plasma_energy_of_free_electrons_eV": 6.89, "least_unscreened_plasma_energy_over_polarisations_eV": 6.52, "polarisation_of_plasmon_and_onset": "in the direction in which the crystal conducts best", "lowest_plasmon_eV": 8.89, "interband_onset_eV": null, "reflectance_percent": {"450 nm": 78, "550 nm": 81, "633 nm": 82, "650 nm": 82}, "permittivity_at_633_nm": {"ε1": -36, "ε2": 32}, "dip_in_reflectance": {"wavelength_nm": 400, "reflectance_percent": 74}, "interband_ε2": {"0.5 eV": 241, "0.75 eV": 119, "1 eV": 75, "1.25 eV": 57, "1.5 eV": 46, "2 eV": 30, "3 eV": 15, "5 eV": 4.1}, "plasmonic_quality_−ε1/ε2_at_633_nm": 1.1, "colour_CIELAB": {"L*": 92, "a*": 0, "b*": 2, "C*": 2}, "sunlight_absorbed_by_an_opaque_piece_percent": 17, "daylight_through_a_10_nm_film_percent": 10, "width_of_hyperbolic_range_eV": 0.0, "absorption_of_a_small_sphere_in_water_um2_per_um3": {"400 to 700 nm": 6.5, "700 to 1350 nm": 1.4}, "mean_interband_ε2_from_800_to_2500_nm": 94}, "structure": {"cell": {"a": 8.537, "b": 3.812, "c": 7.65, "beta": 116.59}, "sites": [["Rh", "4i", 0.2496, 0, 0.373], ["Rh", "4i", 0.2506, 0, 0.8775], ["Rh", "4i", 0.498, 0, 0.7552], ["Ir", "2a", 0, 0, 0], ["Pd", "2c", 0, 0, 0.5]], "relaxed_in": "r²SCAN", "starting_structure": "a calculated one from the Alexandria database"}, "ground_state": {"method": "r²SCAN", "program": "dft", "energy_above_hull_meV_per_atom": 32, "magnetic_order": "none"}, "notes_on_the_results": {"notes": ["The free electrons' plasma energy is 6.89 eV (7.5 nearly perpendicular to the bc plane, 6.6 along b and 6.5 at 9° from c). The plasmon is given for light polarised in the direction in which the crystal conducts best. With the transitions between bands, the lowest plasmon lies at 8.89 eV, where that polarisation's ε₁ rises through zero and ε₂, with the free electrons' part, is 1.5.", "For light polarised in the direction in which the crystal conducts best, the ε₂ of the transitions between bands is already over 1 at 0.3 eV, the lowest energy that is looked at, so no onset is given. A clear window, in which it stays under 1 just above the plasmon, is looked for only where the plasmon lies under 5 eV.", "The absorption of a small sphere of it in water has no strong, clear peak between 0.5 and 5 eV, but rises to 88 μm² per μm³ by 5 eV. The sphere's plasmon needs ε₁ near −3.5 and a small ε₂."]}, "run_times": {"this_property": ["r²SCAN single point with independent-particle optics (8 atoms, 540 k-points, 146 bands, k·p interpolation between the k-points): 7.0 min on 4 vCPUs (Intel Xeon)."]}}